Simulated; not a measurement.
{"title": "Dissociative adsorption, on bare β-Ga₂O₃(010): HfCl₄ dissociates at its bond to Cl", "sort": "dissociative adsorption", "process": "Steps of this sort occur in chemical vapour and atomic layer deposition. These molecules and this surface are one of many combinations that were calculated for comparison, and need not be a working process.", "equation": "HfCl₄ → HfCl₃* + Cl*", "notation": "A star marks what is bound to the surface.", "surface": "bare β-Ga₂O₃(010)", "molecules": ["HfCl₄, hafnium tetrachloride"], "series": [{"series": "on several surfaces: HfCl₄ dissociates at its bond to Cl", "what_changes": "the surface", "here": "bare β-Ga₂O₃(010)"}, {"series": "on bare β-Ga₂O₃(010): MCl₄ dissociates at its bond to Cl", "what_changes": "the central atom M", "here": "Hf"}, {"series": "on bare β-Ga₂O₃(010): HfL₄ dissociates at its bond to L", "what_changes": "the ligand L", "here": "Cl"}], "method": {"slab": "The slab was cut from the bulk crystal, with 6 planes, of which the lowest 2 are held. Its back is bare and relaxed. The cell has r²SCAN+rVV10's own lattice constants. For this record DFT relaxed all but the 40 held atoms of the slab's 120 (Ga₄₈O₇₂), in a periodic cell of 11.59 by 12.21 Å at 104° (1.37 nm²) that is 25 Å high.", "dft": "Plane-wave PAW DFT in our DFT code, with a cutoff of 540 eV (around which the plane waves fade out), the Γ point alone, Gaussian smearing of 0.01 eV and a dipole correction. Each gas is one molecule in a box, at the same cutoff. Structures were converged on r²SCAN+rVV10's own forces, to 0.03 eV/Å unless a doubt says otherwise, by our optimiser, in which a learned potential only chooses the next point. Each energy is then a single point with a search for lower electronic states, magnetic ones included. The values in HSE06-D3(BJ), rev-vdW-DF2, RPBE and ωB97M-V are such single points on r²SCAN+rVV10's structures, and not those methods' own minima or saddles. RPBE has no dispersion term, so can put a state that dispersion binds, as it does a large adsorbed molecule, far too high.", "search": "Paths were searched with the potential PET-MAD (PET-MAD-S 1.6, learned from r²SCAN without spin), with D3(BJ) added. From 16 choices of reacting atoms it relaxed 224 poses with the bonds half made, tried to climb from 32 of them to saddles, and drove the bonds from 20 other starts, and found 27 paths, repeats included. The choices were of these sorts: with the molecule's Hf brought to an O atom bonded to two Ga, and its Cl to a Ga atom bonded to three O, across the bond between those; with the molecule's Hf brought to an O atom bonded to two Ga, and its Cl to a Ga atom bonded to three O; with the molecule's Hf brought to an O atom bonded to three Ga, and its Cl to a Ga atom bonded to three O, across the bond between those; with the molecule's Hf brought to an O atom bonded to two Ga, and its Cl to a Ga atom bonded to four O; with the molecule's Hf brought to an O atom bonded to two Ga, and its Cl to a Ga atom bonded to four O, across the bond between those; with the molecule's Hf brought to an O atom bonded to three Ga, and its Cl to a Ga atom bonded to four O, across the bond between those. A second learned potential made 160 further searches for saddles and relaxed 200 poses of the adsorbed gas. 4 of the lowest paths were then tried in DFT. The record gives one that runs downhill from the gas if there is one, and otherwise the lowest, preferring those without side reactions. Each saddle has a negative curvature in DFT, and was followed down on both sides. A lower path, or another reaction altogether, may exist. Any barrier between the gas and the path's start wasn't searched for in DFT.", "zero_point_terms": "They are harmonic, from the vibrations of 10 atoms at and around the reacting bonds, with all the others held. Each is for r²SCAN+rVV10's own states, and needn't suit a method whose value is between others.", "warnings": "The optimiser's points go through the program's interface for dynamics, which can warn of a trajectory's energy whenever the search jumps to an unrelated structure. A real change of electronic state at a given structure shows against its single point, and is then listed as a doubt."}, "known_errors": ["This sort of step missed our check against measurements. Against 2 measured activation energies of water's and methanol's sticking on Si(001), with zero-point terms added, r²SCAN+rVV10 was off by 0.45 eV on average (123% of their mean size), and too low in each. On the same structures the error was 0.27 eV (74%) in HSE06-D3(BJ), 0.33 eV (92%) in rev-vdW-DF2, 0.15 eV (40%) in RPBE. An apparent activation energy of sticking is only a rough measure of the saddle's energy from the gas. No precursor was checked.", "In 97 random steps of this kind, searched with one potential, a second search with twice the tries found a path more than 0.1 eV lower, or one with no barrier, in 16, where barriers averaged 0.9 eV. Three slower ones hadn't ended, and neither search can find a mechanism that wasn't among its routes.", "On our structures, mostly of non-metals, VASP's single points repeated 133 of r²SCAN+rVV10's barriers to 0.008 eV on average (1% of their mean size), and 159 reaction energies to 0.012 eV (1%). A finer k-mesh moved such values by under 0.01 eV on average (under 1%), and by 0.17 eV at most.", "Energies are electronic ones, extrapolated to no smearing, with no zero-point, thermal or entropy terms and no spin–orbit coupling. They hold for this slab and coverage, and the slab's size wasn't varied for this case."], "reacting_bonds": {"site_and_mechanism": "with the molecule's Hf brought to an O atom bonded to two Ga, and its Cl to a Ga atom bonded to three O, across the bond between those", "bonds_to_form": ["Hf121–O111", "Cl123–Ga104"], "bonds_to_break": ["Hf121–Cl123"], "bonds_free_to_break_or_stay": ["O111–Ga104"]}, "outcome": "One saddle was found on the path.", "values": [{"quantity": "barrier", "definition": "The energy of the saddle less that of the path's start.", "eV": {"r²SCAN+rVV10": 0.18, "HSE06-D3(BJ)": 0.16, "rev-vdW-DF2": 0.19, "RPBE": 0.14, "ωB97M-V": 0.18}, "agreement": "The slab's 4 methods with dispersion span 0.03 eV, or 17% of r²SCAN+rVV10's value.", "zero_point_term_to_add_eV": {"r²SCAN+rVV10": -0.01}}, {"quantity": "saddle's energy from the gas", "definition": "The energy of the saddle less that of the reactants apart. It's negative where the saddle lies below the gas's level.", "eV": {"r²SCAN+rVV10": -3.71, "HSE06-D3(BJ)": -3.88, "rev-vdW-DF2": -3.17, "RPBE": -1.69, "ωB97M-V": -3.83}, "agreement": "The slab's 4 methods with dispersion agree on the sign, and span 0.71 eV, or 19% of r²SCAN+rVV10's value. RPBE, without dispersion, has the same sign as r²SCAN+rVV10.", "zero_point_term_to_add_eV": {"r²SCAN+rVV10": 0.04}}, {"quantity": "reverse barrier", "definition": "The energy of the saddle less that of the path's end.", "eV": {"r²SCAN+rVV10": 0.37, "HSE06-D3(BJ)": 0.37, "rev-vdW-DF2": 0.35, "RPBE": 0.35, "ωB97M-V": 0.36}, "agreement": "The slab's 4 methods with dispersion span 0.02 eV, or 5% of r²SCAN+rVV10's value.", "zero_point_term_to_add_eV": {"r²SCAN+rVV10": 0.0}}, {"quantity": "adsorption energy", "definition": "The energy of the path's start less that of the reactants apart. It's negative where the gas binds. The value includes a change of the surface's own, in which Ga85–O115 parted. Only places near the reacting sites were searched.", "eV": {"r²SCAN+rVV10": -3.89, "HSE06-D3(BJ)": -4.04, "rev-vdW-DF2": -3.36, "RPBE": -1.83, "ωB97M-V": -4.02}, "agreement": "The slab's 4 methods with dispersion agree on the sign, and span 0.68 eV, or 17% of r²SCAN+rVV10's value. RPBE, without dispersion, has the same sign as r²SCAN+rVV10.", "zero_point_term_to_add_eV": {"r²SCAN+rVV10": 0.04}}, {"quantity": "reaction energy", "definition": "The energy of the path's end less that of the reactants apart. It's negative where the step releases energy. The product is the minimum in which this path ends, and may not be the lowest.", "eV": {"r²SCAN+rVV10": -4.08, "HSE06-D3(BJ)": -4.25, "rev-vdW-DF2": -3.52, "RPBE": -2.05, "ωB97M-V": -4.2}, "agreement": "The slab's 4 methods with dispersion agree on the sign, and span 0.73 eV, or 18% of r²SCAN+rVV10's value. RPBE, without dispersion, has the same sign as r²SCAN+rVV10.", "zero_point_term_to_add_eV": {"r²SCAN+rVV10": 0.04}}, {"quantity": "reaction energy to the lowest product found", "definition": "The same equation's energy, to the lowest product of a separate search over sites and conformers, which a learned potential proposed and DFT relaxed. No path to that product was calculated. This case's series take this value. Its route or site, before it relaxed: with the molecule's Hf brought to an O atom bonded to two Ga, and its Cl to a Ga atom bonded to three O, across the bond between those. In it Ga104 is bonded to O116, O98, O111 and Cl122; O111 is bonded to Ga104, Hf121 and Ga85; Hf121 is bonded to O115, O111, Cl123, Cl124 and Cl125; Cl122 is bonded to Ga104 and Ga102. The surface has also rebuilt (Ga103–O109 formed, and Ga85–O115 and Ga103–O115 parted), which the value includes.", "eV": {"r²SCAN+rVV10": -4.58, "HSE06-D3(BJ)": -4.8, "rev-vdW-DF2": -3.94, "RPBE": -2.5, "ωB97M-V": -4.64}, "agreement": "The slab's 4 methods with dispersion agree on the sign, and span 0.86 eV, or 19% of r²SCAN+rVV10's value. RPBE, without dispersion, has the same sign as r²SCAN+rVV10."}], "rate_constants": {"about": "log₁₀ of rates in s⁻¹ over one saddle at one site, by harmonic transition-state theory. Each takes its method's energies, and r²SCAN+rVV10's quantum vibrations of the atoms that the zero-point terms cover, with those under 50 cm⁻¹ raised to that. The spread is that of the methods with dispersion. It isn't the whole error, since tunnelling, other paths, anharmonic motion and the other atoms' entropy are left out. None is given where a barrier is too low for the theory, or from a molecule that the method binds by under 3kT. They haven't been checked against measurements, and aren't rates of growth or etching.", "tables": [{"of": "From the path's start over the saddle. The molecule can desorb instead, so this doesn't rank gases by how readily they react.", "rates": [{"celsius": 100, "log10_per_second": {"r²SCAN+rVV10": 10.0, "HSE06-D3(BJ)": 10.3, "rev-vdW-DF2": 10.0, "RPBE": 10.6, "ωB97M-V": 10.0}, "spread_in_decades": 0.3}, {"celsius": 200, "log10_per_second": {"r²SCAN+rVV10": 10.6, "HSE06-D3(BJ)": 10.8, "rev-vdW-DF2": 10.5, "RPBE": 11.0, "ωB97M-V": 10.6}, "spread_in_decades": 0.3}, {"celsius": 300, "log10_per_second": {"r²SCAN+rVV10": 10.9, "HSE06-D3(BJ)": 11.1, "rev-vdW-DF2": 10.8, "RPBE": 11.2, "ωB97M-V": 10.9}, "spread_in_decades": 0.3}, {"celsius": 400, "log10_per_second": {"r²SCAN+rVV10": 11.1, "HSE06-D3(BJ)": 11.3, "rev-vdW-DF2": 11.1, "RPBE": 11.4, "ωB97M-V": 11.1}, "spread_in_decades": 0.2}]}, {"of": "Backwards from the path's end over the saddle.", "rates": [{"celsius": 100, "log10_per_second": {"r²SCAN+rVV10": 7.0, "HSE06-D3(BJ)": 7.1, "rev-vdW-DF2": 7.3, "RPBE": 7.3, "ωB97M-V": 7.2}, "spread_in_decades": 0.3}, {"celsius": 200, "log10_per_second": {"r²SCAN+rVV10": 8.1, "HSE06-D3(BJ)": 8.2, "rev-vdW-DF2": 8.3, "RPBE": 8.3, "ωB97M-V": 8.2}, "spread_in_decades": 0.2}, {"celsius": 300, "log10_per_second": {"r²SCAN+rVV10": 8.8, "HSE06-D3(BJ)": 8.9, "rev-vdW-DF2": 9.0, "RPBE": 9.0, "ωB97M-V": 8.9}, "spread_in_decades": 0.2}, {"celsius": 400, "log10_per_second": {"r²SCAN+rVV10": 9.3, "HSE06-D3(BJ)": 9.3, "rev-vdW-DF2": 9.5, "RPBE": 9.4, "ωB97M-V": 9.4}, "spread_in_decades": 0.2}]}]}, "states": {"about": "All of these are r²SCAN+rVV10's, unless a key names another method. An atom's number is its place in the cell, and a bonded neighbour is any atom within about 1.3 times the sum of the covalent radii, which at a saddle can be a mere contact. Energies count from the surface before the step, with any arriving gas far away. An imaginary wavenumber is from DFT's curvature along a direction that the optimiser's model gave, so its size is a lower limit. A slab's gap and edges are those of the whole thin slab at its k-points, surface states and underside included, so they aren't the material's own. Where a molecule has no bound empty level, its LUMO is a state of its box. The dipole is the whole cell's, and is positive where its positive end is on top.", "in_order": [{"state": "the surface before the step", "is": "a minimum", "lengths_Å": {"O111–Ga104": 1.73}, "bonded_neighbours_Å": {"Ga104": "O111 1.73, O116 1.79, O98 1.83", "O111": "Ga104 1.73, Ga85 1.85"}, "bader_charges_e": {"Ga104": 1.85, "O111": -1.24}, "gap_eV": {"r²SCAN+rVV10": 1.92, "HSE06-D3(BJ)": 3.11}, "band_edges_from_the_vacuum_eV": {"r²SCAN+rVV10": {"highest_filled": -6.41, "lowest_empty": -4.48}, "HSE06-D3(BJ)": {"highest_filled": -7.19, "lowest_empty": -4.08}}, "dipole_e_Å": 0.0}, {"state": "the arriving gas", "is": "a molecule of HfCl₄", "lengths_Å": {"Hf121–Cl123": 2.3}, "bonded_neighbours_Å": {"Hf121": "Cl123 2.30, Cl122 2.30, Cl124 2.30, Cl125 2.30", "Cl123": "Hf121 2.30"}, "bader_charges_e": {"Hf121": 2.39, "Cl123": -0.6}, "homo_lumo_gap_eV": {"r²SCAN+rVV10": 5.88, "HSE06-D3(BJ)": 6.82}}, {"state": "the path's start", "is": "a minimum", "energy_eV": -3.89, "lengths_Å": {"Hf121–O111": 2.07, "Cl123–Ga104": 2.27, "Hf121–Cl123": 2.68, "O111–Ga104": 1.88}, "bonded_neighbours_Å": {"Ga104": "O116 1.82, O98 1.84, O111 1.88, Cl123 2.27", "O111": "Ga104 1.88, Ga85 1.90, Hf121 2.07", "Hf121": "O111 2.07, O115 2.10, Cl125 2.31, Cl124 2.36, Cl122 2.64, Cl123 2.68", "Cl123": "Ga104 2.27, Hf121 2.68"}, "bader_charges_e": {"Ga104": 1.89, "O111": -1.33, "Hf121": 2.54, "Cl123": -0.6, "sum over the atoms from the gas": 0.11}, "gap_eV": {"r²SCAN+rVV10": 1.96, "HSE06-D3(BJ)": 3.14}, "dipole_e_Å": -0.34, "other_bonds_since_the_reactants": "Ga101–Cl122, Ga103–Cl122 and O115–Hf121 formed, and Ga85–O115 parted"}, {"state": "the saddle", "is": "a saddle", "energy_eV": -3.71, "lengths_Å": {"Hf121–O111": 1.99, "Cl123–Ga104": 2.15, "Hf121–Cl123": 3.51, "O111–Ga104": 1.93}, "angles_deg": {"Cl123–Hf121–O111": 61, "Ga104–O111–Hf121": 127, "Hf121–Cl123–Ga104": 72, "O111–Ga104–Cl123": 98}, "imaginary_wavenumber_per_cm": 54, "bonded_neighbours_Å": {"Ga104": "O116 1.83, O98 1.85, O111 1.93, Cl123 2.15", "O111": "Ga104 1.93, Ga85 1.98, Hf121 1.99", "Hf121": "O111 1.99, O115 2.06, Cl125 2.32, Cl124 2.34, Cl122 2.61", "Cl123": "Ga104 2.15"}, "bader_charges_e": {"Ga104": 1.88, "O111": -1.32, "Hf121": 2.53, "Cl123": -0.6, "sum over the atoms from the gas": 0.11}, "gap_eV": {"r²SCAN+rVV10": 1.96, "HSE06-D3(BJ)": 3.14}, "dipole_e_Å": -0.31, "other_bonds_since_the_reactants": "Ga101–Cl122, Ga103–Cl122 and O115–Hf121 formed, and Ga85–O115 parted"}, {"state": "the path's end", "is": "a minimum", "energy_eV": -4.08, "lengths_Å": {"Hf121–O111": 1.96, "Cl123–Ga104": 2.28, "Hf121–Cl123": 4.65, "O111–Ga104": 1.9}, "bonded_neighbours_Å": {"Ga104": "O116 1.81, O98 1.83, O111 1.90, Cl123 2.28", "O111": "Ga104 1.90, Ga85 2.12, Hf121 1.96", "Hf121": "O111 1.96, O115 2.09, Cl125 2.32, Cl124 2.34, Cl122 2.57", "Cl123": "Ga104 2.28, Ga102 2.39"}, "bader_charges_e": {"Ga104": 1.9, "O111": -1.3, "Hf121": 2.52, "Cl123": -0.56, "sum over the atoms from the gas": 0.12}, "gap_eV": {"r²SCAN+rVV10": 1.99, "HSE06-D3(BJ)": 3.17}, "dipole_e_Å": -0.04, "other_bonds_since_the_reactants": "Ga102–Cl123, Ga103–Cl122 and O115–Hf121 formed"}]}, "structures": {"about": "Positions in Å of the reacting groups and the atoms that hold them, with the vacuum along +z. The slab is periodic in its plane, so two bonded atoms may be printed a cell apart. The minima and saddles are r²SCAN+rVV10's.", "the path's start": "Ga85 1.62 9.96 12.06; O98 4.33 11.79 12.31; Ga101 1.30 13.09 13.57; Ga102 7.18 13.35 13.41; Ga103 -1.44 10.58 13.75; Ga104 4.28 10.66 13.76; O111 2.54 9.96 13.72; O115 -0.11 9.30 14.29; O116 5.76 9.61 13.73; Hf121 1.54 9.77 15.52; Cl122 0.03 11.92 15.28; Cl123 3.79 11.15 15.92; Cl124 1.15 10.22 17.80; Cl125 1.93 7.52 15.86", "the saddle": "Ga85 1.68 9.98 12.11; O98 4.33 11.81 12.29; Ga101 1.30 13.12 13.57; Ga102 7.17 13.31 13.44; Ga103 -1.47 10.62 13.74; Ga104 4.40 10.78 13.82; O111 2.62 10.05 13.85; O115 -0.16 9.32 14.26; O116 5.79 9.60 13.67; Hf121 1.47 9.77 15.45; Cl122 -0.03 11.90 15.31; Cl123 4.43 11.63 15.79; Cl124 1.71 10.46 17.67; Cl125 1.69 7.50 15.88", "the path's end": "Ga85 1.61 10.03 12.14; O98 4.36 11.81 12.25; Ga101 1.37 13.38 13.37; Ga102 7.03 13.00 13.74; Ga103 -1.53 10.74 13.77; Ga104 4.52 10.79 13.76; O111 2.73 10.18 13.93; O115 0.01 9.55 13.93; O116 5.80 9.51 13.68; Hf121 1.43 10.04 15.39; Cl122 -0.49 11.72 15.62; Cl123 5.70 11.89 15.38; Cl124 2.54 11.32 17.00; Cl125 1.46 7.86 16.19"}, "run_times": ["search for the step's paths with the learned potential PET-MAD and D3(BJ) (125 atoms): 1,772 s on 16 vCPUs (Intel Xeon).", "first guesses at the step's saddles with the learned potential PET-MAD and D3(BJ) (125 atoms): 451 s on 16 vCPUs (AMD EPYC).", "searches for saddles and their ends with a learned potential, and not DFT, 3 runs (125 atoms): 21 to 164 s each on one shared H100.", "turning groups about their bonds, with no energies: 1 s on 4 vCPUs (Intel Xeon).", "relaxations with a learned potential, and not DFT, 2 runs (125 atoms): 32 to 61 s each on one shared H100.", "checks of the proposed structures with the learned potential PET-MAD and D3(BJ), 2 runs (125 atoms): 13 to 430 s each on 8 vCPUs (AMD EPYC, Intel Xeon).", "r²SCAN+rVV10 relaxation in our DFT code, with the learned potential PET-MAD choosing the steps, 7 runs (120 to 125 atoms): 34 to 89 s each on 16 vCPUs (AMD EPYC, Intel Xeon).", "r²SCAN+rVV10 single point in our DFT code, with a search for lower electronic states, 10 runs (120 to 125 atoms): 54 to 153 s each on 16 vCPUs (AMD EPYC, Intel Xeon).", "r²SCAN+rVV10 relaxation of a molecule in our DFT code, with the learned potential PET-MAD choosing the steps (5 atoms): 17 s on 8 vCPUs (AMD EPYC).", "r²SCAN+rVV10 single point of a molecule in our DFT code, with a search for lower electronic states (5 atoms): 31 s on 8 vCPUs (AMD EPYC).", "r²SCAN+rVV10 search for saddles and their ends in our DFT code, with the learned potential PET-MAD choosing the steps (125 atoms): 689 s on 16 vCPUs (AMD EPYC).", "search for the lowest product with the learned potential PET-MAD and D3(BJ) (125 atoms): 339 s on 16 vCPUs (AMD EPYC).", "rev-vdW-DF2 single point in our DFT code, with a search for lower electronic states, 2 runs (120 to 125 atoms): 31 to 43 s each on 16 vCPUs (AMD EPYC).", "RPBE single point in our DFT code, with a search for lower electronic states, 2 runs (120 to 125 atoms): 26 to 34 s each on 16 vCPUs (AMD EPYC).", "HSE06-D3(BJ) single point in our DFT code, with a search for lower electronic states, 2 runs (120 to 125 atoms): 13 to 15 s each on one H200.", "ωB97M-V single point in our DFT code, with a search for lower electronic states, 2 runs (120 to 125 atoms): 24 to 25 s each on one H200.", "rev-vdW-DF2 single point of a molecule in our DFT code, with a search for lower electronic states (5 atoms): 22 s on 8 vCPUs (AMD EPYC).", "RPBE single point of a molecule in our DFT code, with a search for lower electronic states (5 atoms): 8 s on 8 vCPUs (AMD EPYC).", "HSE06-D3(BJ) single point of a molecule in our DFT code, with a search for lower electronic states (5 atoms): 24 s on 8 vCPUs (AMD EPYC).", "ωB97M-V single point of a molecule in our DFT code, with a search for lower electronic states (5 atoms): 49 s on 8 vCPUs (AMD EPYC).", "rev-vdW-DF2 single points on 3 structures in our DFT code, with a search for lower electronic states (125 atoms): 136 s on 16 vCPUs (AMD EPYC).", "RPBE single points on 3 structures in our DFT code, with a search for lower electronic states (125 atoms): 106 s on 16 vCPUs (AMD EPYC).", "HSE06-D3(BJ) single points on 3 structures in our DFT code, with a search for lower electronic states (125 atoms): 38 s on one H200.", "ωB97M-V single points on 3 structures in our DFT code, with a search for lower electronic states (125 atoms): 73 s on one H200.", "r²SCAN+rVV10 force constants by finite differences in our DFT code, 4 runs (120 to 125 atoms): 202 to 695 s each on 16 vCPUs (AMD EPYC).", "r²SCAN+rVV10 force constants by finite differences in our DFT code (5 atoms): 82 s on 8 vCPUs (AMD EPYC)."]}